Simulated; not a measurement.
{"formula": "Sc6NiSi2", "space_group": "P-62m", "property": "magnetic moments under pressure", "method": {"name": "r²SCAN, from cells of slightly less and more volume with the shape and atoms relaxed, at 0 K", "program": "dft", "known_error": "In our tests of r²SCAN on three strongly magnetic metals, the net moment's fall with pressure was within 12% of the measured one in two of them, but three times too small in YFe₂, and in 29 crystals whose d ln m/d ln V was 1 or more, another meta-GGA found no magnetic order in half, and typically differed by a factor of two in the rest."}, "notes": ["The remaining notes are on the crystal's structure and ground state.", "r²SCAN can give a metal moments that are too large, or that the real one lacks, and can choose the wrong order."], "values": {"log_moment_slope_with_log_volume": -0.27, "hydrostatic_bulk_modulus_GPa": 83.8}, "structure": {"cell": {"a": 7.418, "c": 3.741}, "sites": [["Sc", "3f", 0.4073, 0, 0], ["Sc", "3g", 0.7493, 0, 0.5], ["Ni", "1a", 0, 0, 0], ["Si", "2d", "1/3", "2/3", 0.5]], "relaxed_in": "r²SCAN", "starting_structure": "a calculated one from the Open Quantum Materials Database"}, "ground_state": {"method": "r²SCAN", "program": "dft", "energy_above_hull_meV_per_atom": 50, "magnetic_order": "ferromagnetic"}, "notes_on_the_results": {"notes": ["With 2% less and more volume (steps of 0.02 in ln V), and the shape and atoms relaxed, in the same magnetic order, the pressure changes by +1.73 and −1.62 GPa, which is a bulk modulus of 83.8 GPa. Each 1% of volume changes a by 0.20% and c by 0.61%.", "The integral of the spin density's size, which is 0.44 μB per atom, changes by +0.50% when squeezed and by −0.57% when stretched, so d ln m/d ln V is −0.27. The net moment changes by +0.013 and −0.018 μB per formula unit."]}, "run_times": {"this_property": ["r²SCAN relaxation in a fixed cell, 7 runs (9 atoms, 637 k-points, spin-polarised): from 15 s (2 steps) to 58 s (3 steps) on 16 vCPUs, summing to 4.1 min."]}}